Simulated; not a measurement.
{"formula": "SrCaPd2Zn2", "space_group": "P-3m1", "property": "orbital make-up of the electronic states", "method": {"name": "r²SCAN, with Löwdin's projections of the states", "program": "our DFT code", "known_error": "In our tests on 61 crystals, our DFT code and VASP agreed within 0.05 eV on a centre and 1 point on a share nine times in ten, but another choice of orbitals often changes a share by 10 to 60% of itself, and typically moves a centre by 0.1 eV, or by 0.3 for an early metal's d and 0.7 for a metal's p."}, "notes": ["Our DFT code projects the states on free atoms' orbitals, made orthogonal by Löwdin's method, and our own script averages over energy, so counts and shares are approximate.", "A shell's centre is the mean energy of the middle 80% of its filled states, over all its element's atoms, and its marks are the means around their 10% and 90% points. Its count includes its share of the bonds, so a formally empty shell has one too.", "In our tests against measurement (in arXiv:1505.05245 and arXiv:2007.11150), r²SCAN put the d states of Zn and Cd 1.6 to 3.2 eV too high.", "Energies are from the Fermi level, and states are counted down to −12 eV, or −17 for Zn 3d. A shell may have gaps between its marks, so its centre is a mean and needn't be a level. Weight in a distant band can pull a mark far out, and the centre too.", "Densities of states are of both spins, and are converged to about 5%, except beside narrow peaks and in dips. Those at the Fermi level are averaged over about 0.1 eV, so beside a steep edge they take in its tail.", "The empty d shells of Sr and Ca are projected on for the shares, and not for the counts.", "The d shells of Sr and Ca are wide enough to take in part of the neighbours' states, so their weight at the Fermi level can be too high."], "caution": "Some of these results are doubtful; see the notes after them.", "values": {"filled_shells": {"Pd 4d": {"electrons_per_atom": 9.7, "centre_eV": -2.97, "lower_mark_eV": -3.9, "upper_mark_eV": -2.4}, "Zn 3d": {"electrons_per_atom": 10.0, "centre_eV": -7.42, "lower_mark_eV": -7.5, "upper_mark_eV": -7.4}}, "states_at_the_fermi_level_per_eV_per_atom": 0.37, "mean_states_per_eV_per_atom_in_ranges_from_the_fermi_level": {"−1.5 to 0 eV": 0.3, "−0.3 to 0 eV": 0.33, "0 to 0.3 eV": 0.44, "0 to 1.5 eV": 0.57}, "shares_at_the_fermi_level_percent": {"Sr 4d": 18, "Ca 3d": 13, "Pd 4d": 10, "Zn 3d": 1, "the rest": 58}, "states_at_the_fermi_level_per_eV_per_atom_of_its_element": {"Sr 4d": 0.4, "Ca 3d": 0.3, "Pd 4d": 0.11, "Zn 3d": 0.006}}, "structure": {"cell": {"a": 4.382, "c": 8.071}, "sites": [["Sr", "1a", 0, 0, 0], ["Ca", "1b", 0, 0, 0.5], ["Pd", "2d", "1/3", "2/3", 0.2743], ["Zn", "2d", "1/3", "2/3", 0.7254]], "relaxed_in": "r²SCAN", "starting_structure": "a calculated one from the Alexandria database"}, "ground_state": {"method": "r²SCAN", "program": "our DFT code", "energy_above_hull_meV_per_atom": 22, "magnetic_order": "none"}, "notes_on_the_results": {"notes": ["Within 1.5 eV of the Fermi level the density of states, per eV and atom and averaged over about 0.1 eV, is highest (0.70) at +1.10 eV. Within 1.5 eV of the Fermi level it is lowest (0.28) at −1.20 eV.", "The rest of the states lies in shells that aren't named, such as most elements' outer s, or in no orbital, as between the atoms. At the Fermi level it is so large that the named shells are a poor description. Most metals' empty p shells aren't projected on, so their neighbours' counts and shares take in part of that weight."]}, "run_times": {"this_property": ["Our DFT code, r²SCAN single point with density of states, 2 runs (6 atoms, 405 k-points, 2,312-point k-mesh for the density of states): 11 to 14 s each on 16 vCPUs (AMD EPYC).", "Of these, the runs added for the analysis of the shells (methods run: r²SCAN) used 3.7 vCPU-minutes.", "Of these, the runs added for the analysis of the Fermi level (methods run: r²SCAN) used 2.9 vCPU-minutes.", "A calculation may also rest on runs that weren't added for it."]}}